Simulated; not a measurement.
{"material": "amorphous B₀.₇Al₀.₃O₁.₅ on monolayer WS₂", "family": "amorphous insulators on monolayer channels", "design": {"channel": "WS2", "host": "B", "guest": "Al", "share": 0.3, "nitrogen": 0}, "what": "one cell of amorphous B₀.₇Al₀.₃O₁.₅", "formula": "Al15B35O75", "method": "Quenched from the melt with the learned potential PET-MAD, which also gave the vibrations, and relaxed with its cell in r²SCAN (our DFT code). The gap with vibrations is from one snapshot, so its difference from the gap at rest is noisy. A gap is at Γ. It passes over one filled level for every 20 anions, and up to as many empty ones that are spread over fewer than ten atoms. The optical permittivity is from r²SCAN in VASP.", "check_against_measurements": {"summary": "This method failed its check, against 20 barriers for holes by photoemission on MoS₂ and WS₂ of one or more layers. A change of insulator was 1.31 eV off (root mean square), where 0.5 was allowed and predicting no change gives 1.28. The values were 1.0 eV off, and the worst, one each of TiO₂ and ZnO, 2.5 eV. Three changes of channel on silica were 0.95 eV off, against 0.57. Six conduction edges by internal photoemission were from 0.4 eV too low to 1.4 eV too high. These figures are from before hydrogen was tethered to the anions in the melt. The channel's gap, which the barrier for electrons subtracts, is unchecked, as are the density, the permittivity and the bonds.", "properties": {}}, "caveats": ["By our own rule, a cell is partly crystallised if its cations' strongest Bragg peak is over half a perfect crystal's. Glassy ones have 0.15 to 0.4 of it, and some lie between.", "The hybrid's gaps of these glasses can miss those of real films by about 2 eV either way. Silica's is 9.9 eV against a measured 8.9 (Afanas'ev and Stesmans, 2000)."], "quench_ps": 13.8, "partly_crystallised": false, "density_g_cm3": 1.901, "optical_permittivity_zz": 2.149, "gap_ev": {"r2scan": 5.38, "hse06": 6.503, "dielectric_dependent_pbe0": 9.44, "dielectric_dependent_pbe0_with_vibrations": 9.062}, "cations": {"Al": {"anions_around": 4.0, "median_bond_angstrom": 1.734}, "B": {"anions_around": 2.971, "median_bond_angstrom": 1.363}}, "largest_force_left_ev_angstrom": 0.034, "structure_from_learned_potential": {"lattice_angstrom": [[11.978, 0.0, 0.0], [0.0, 11.978, 0.0], [0.0, 0.0, 11.978]], "sites_fractional": [["B", 0.6401, 0.504, 0.0123], ["O", 0.2654, 0.2404, 0.8484], ["O", 0.8284, 0.926, 0.7452], ["O", 0.8473, 0.148, 0.6306], ["B", 0.9612, 0.1885, 0.1652], ["Al", 0.2466, 0.635, 0.1413], ["O", 0.9767, 0.2505, 0.2478], ["B", 0.431, 0.1982, 0.1674], ["B", 0.3601, 0.228, 0.7923], ["B", 0.769, 0.3, 0.4312], ["B", 0.4504, 0.6015, 0.0016], ["O", 0.4942, 0.2819, 0.537], ["O", 0.6184, 0.1731, 0.7031], ["O", 0.6621, 0.2534, 0.1026], ["O", 0.7875, 0.3445, 0.7608], ["B", 0.6913, 0.9878, 0.1564], ["B", 0.0625, 0.0327, 0.3695], ["O", 0.0456, 0.4881, 0.2441], ["Al", 0.5799, 0.7079, 0.2972], ["B", 0.93, 0.5071, 0.8716], ["O", 0.6381, 0.0268, 0.0656], ["B", 0.5787, 0.3427, 0.5025], ["O", 0.3063, 0.518, 0.4718], ["O", 0.6909, 0.0578, 0.2517], ["O", 0.2185, 0.3853, 0.5878], ["O", 0.6747, 0.7432, 0.7794], ["O", 0.339, 0.6315, 0.78], ["B", 0.3623, 0.8177, 0.2392], ["O", 0.7641, 0.9631, 0.928], ["O", 0.9188, 0.3976, 0.9032], ["B", 0.9833, 0.609, 0.4695], ["O", 0.2849, 0.7714, 0.6589], ["O", 0.8516, 0.5192, 0.2791], ["B", 0.1135, 0.5279, 0.3242], ["O", 0.9326, 0.5538, 0.5536], ["O", 0.9492, 0.71, 0.4318], ["O", 0.0835, 0.565, 0.4243], ["O", 0.5205, 0.0368, 0.5511], ["O", 0.6941, 0.3131, 0.5313], ["Al", 0.7472, 0.2411, 0.6599], ["B", 0.1671, 0.1769, 0.8404], ["O", 0.9179, 0.9219, 0.5666], ["O", 0.8768, 0.3033, 0.4533], ["B", 0.8607, 0.3132, 0.8503], ["B", 0.54, 0.353, 0.8413], ["B", 0.7127, 0.7863, 0.1277], ["B", 0.5768, 0.9629, 0.6141], ["Al", 0.0006, 0.2565, 0.3941], ["Al", 0.9703, 0.123, 0.937], ["B", 0.2773, 0.6625, 0.6854], ["O", 0.027, 0.9278, 0.3682], ["O", 0.9529, 0.9896, 0.8863], ["O", 0.3729, 0.1495, 0.7038], ["O", 0.3282, 0.1522, 0.1741], ["O", 0.7157, 0.2827, 0.3351], ["O", 0.1473, 0.0749, 0.3083], ["Al", 0.7174, 0.481, 0.7767], ["O", 0.9991, 0.5784, 0.9243], ["O", 0.2712, 0.7564, 0.2114], ["B", 0.4472, 0.6513, 0.7902], ["Al", 0.4919, 0.1629, 0.6153], ["O", 0.5846, 0.419, 0.7625], ["O", 0.4669, 0.7683, 0.2387], ["O", 0.4903, 0.6654, 0.902], ["O", 0.7429, 0.8888, 0.1686], ["Al", 0.6428, 0.6955, 0.9096], ["Al", 0.6426, 0.2074, 0.2376], ["O", 0.2183, 0.5783, 0.6366], ["Al", 0.2761, 0.0473, 0.2534], ["B", 0.8521, 0.9592, 0.8513], ["O", 0.7041, 0.7033, 0.2084], ["O", 0.6274, 0.8699, 0.5724], ["O", 0.2272, 0.1924, 0.5359], ["O", 0.8659, 0.2073, 0.8784], ["B", 0.023, 0.5901, 0.0367], ["O", 0.6469, 0.9092, 0.3743], ["B", 0.2193, 0.8488, 0.5995], ["O", 0.5688, 0.4352, 0.4387], ["B", 0.633, 0.6682, 0.7066], ["Al", 0.7281, 0.5514, 0.2141], ["O", 0.351, 0.9281, 0.2653], ["B", 0.1908, 0.2968, 0.516], ["B", 0.5254, 0.4902, 0.3518], ["O", 0.8643, 0.5431, 0.7834], ["O", 0.252, 0.9572, 0.5992], ["B", 0.6768, 0.0254, 0.9572], ["O", 0.3505, 0.6103, 0.0433], ["Al", 0.2389, 0.0932, 0.6407], ["Al", 0.8593, 0.6216, 0.6562], ["O", 0.5887, 0.979, 0.7294], ["Al", 0.8846, 0.0624, 0.5248], ["O", 0.5006, 0.1989, 0.2579], ["B", 0.5718, 0.2782, 0.0408], ["O", 0.5335, 0.5393, 0.046], ["O", 0.9394, 0.1247, 0.0854], ["O", 0.623, 0.0965, 0.8852], ["O", 0.1285, 0.809, 0.5486], ["B", 0.8808, 0.8672, 0.6644], ["O", 0.7067, 0.5888, 0.661], ["O", 0.5193, 0.6502, 0.7018], ["B", 0.6254, 0.8371, 0.4632], ["O", 0.0001, 0.1109, 0.4372], ["O", 0.9331, 0.5733, 0.1084], ["O", 0.7127, 0.4791, 0.0924], ["O", 0.2289, 0.5366, 0.2857], ["B", 0.7064, 0.0044, 0.3615], ["O", 0.5896, 0.3494, 0.9473], ["O", 0.123, 0.621, 0.0728], ["O", 0.897, 0.7575, 0.6685], ["Al", 0.0092, 0.8329, 0.4754], ["O", 0.1469, 0.1144, 0.7487], ["O", 0.0988, 0.1828, 0.9287], ["B", 0.3172, 0.5152, 0.3617], ["O", 0.1224, 0.3217, 0.4282], ["O", 0.4512, 0.2881, 0.8173], ["O", 0.4182, 0.4968, 0.313], ["O", 0.773, 0.0544, 0.4316], ["B", 0.6134, 0.0792, 0.7742], ["O", 0.6024, 0.7314, 0.4372], ["B", 0.942, 0.5273, 0.2133], ["B", 0.2417, 0.4934, 0.5652], ["O", 0.465, 0.2466, 0.0663], ["O", 0.6835, 0.7672, 0.023], ["O", 0.6826, 0.5507, 0.9101], ["O", 0.5991, 0.5561, 0.2919]]}, "structure_after_r2scan": {"lattice_angstrom": [[12.005, 0.16, 0.2], [0.16, 12.097, -0.087], [0.2, -0.087, 11.935]], "sites_fractional": [["B", 0.6493, 0.5127, 0.0134], ["O", 0.2748, 0.2465, 0.8886], ["O", 0.8458, 0.9315, 0.7534], ["O", 0.8329, 0.1416, 0.6206], ["B", 0.9533, 0.1922, 0.1622], ["Al", 0.2486, 0.6189, 0.136], ["O", 0.9831, 0.2462, 0.2459], ["B", 0.43, 0.1931, 0.156], ["B", 0.3592, 0.2414, 0.8129], ["B", 0.7604, 0.2953, 0.4284], ["B", 0.4527, 0.5932, 0.9948], ["O", 0.4872, 0.2893, 0.5492], ["O", 0.6149, 0.1799, 0.7099], ["O", 0.6595, 0.2538, 0.0995], ["O", 0.7965, 0.3423, 0.7553], ["B", 0.6817, 0.9848, 0.1552], ["B", 0.0662, 0.0301, 0.3663], ["O", 0.0493, 0.4798, 0.2421], ["Al", 0.5749, 0.703, 0.2911], ["B", 0.9377, 0.5039, 0.8658], ["O", 0.6347, 0.0239, 0.0624], ["B", 0.571, 0.3446, 0.507], ["O", 0.3053, 0.5016, 0.4638], ["O", 0.6815, 0.0571, 0.2488], ["O", 0.1973, 0.4009, 0.5934], ["O", 0.6688, 0.7432, 0.7756], ["O", 0.3407, 0.6269, 0.7679], ["B", 0.3605, 0.8057, 0.2243], ["O", 0.782, 0.9649, 0.9395], ["O", 0.9286, 0.3948, 0.893], ["B", 0.9938, 0.6105, 0.468], ["O", 0.2781, 0.7814, 0.6736], ["O", 0.8542, 0.5159, 0.2792], ["B", 0.1187, 0.5194, 0.3178], ["O", 0.9409, 0.5563, 0.5511], ["O", 0.9644, 0.7125, 0.433], ["O", 0.0921, 0.5618, 0.4184], ["O", 0.5085, 0.0482, 0.5644], ["O", 0.6861, 0.3125, 0.531], ["Al", 0.7422, 0.2434, 0.6578], ["B", 0.1764, 0.1873, 0.8849], ["O", 0.9159, 0.9187, 0.5641], ["O", 0.8679, 0.2993, 0.4472], ["B", 0.8756, 0.3109, 0.8379], ["B", 0.5433, 0.3575, 0.8378], ["B", 0.7025, 0.7839, 0.1236], ["B", 0.5665, 0.9706, 0.6189], ["Al", 0.997, 0.2513, 0.394], ["Al", 0.9825, 0.1264, 0.9405], ["B", 0.2768, 0.6698, 0.6813], ["O", 0.0365, 0.925, 0.3647], ["O", 0.9702, 0.9919, 0.8924], ["O", 0.3651, 0.163, 0.7227], ["O", 0.3321, 0.14, 0.1591], ["O", 0.707, 0.274, 0.3346], ["O", 0.1523, 0.0735, 0.307], ["Al", 0.7269, 0.4799, 0.7744], ["O", 0.0053, 0.5721, 0.9202], ["O", 0.274, 0.7387, 0.2059], ["B", 0.448, 0.6438, 0.7808], ["Al", 0.4847, 0.1748, 0.6311], ["O", 0.5946, 0.4212, 0.7607], ["O", 0.468, 0.7613, 0.2234], ["O", 0.4893, 0.6537, 0.8935], ["O", 0.7283, 0.8839, 0.1704], ["Al", 0.6379, 0.6951, 0.9058], ["Al", 0.6355, 0.2064, 0.2334], ["O", 0.2205, 0.5962, 0.6191], ["Al", 0.2756, 0.04, 0.2382], ["B", 0.8702, 0.9622, 0.8598], ["O", 0.7015, 0.6981, 0.2005], ["O", 0.6045, 0.8731, 0.5713], ["O", 0.2033, 0.2038, 0.568], ["O", 0.8914, 0.206, 0.8607], ["B", 0.0282, 0.5801, 0.0331], ["O", 0.623, 0.9222, 0.3762], ["B", 0.2149, 0.8628, 0.618], ["O", 0.5612, 0.4324, 0.4388], ["B", 0.6355, 0.6662, 0.7022], ["Al", 0.7339, 0.5501, 0.2129], ["O", 0.3429, 0.9168, 0.2414], ["B", 0.1714, 0.3047, 0.5325], ["B", 0.5278, 0.4894, 0.3504], ["O", 0.8721, 0.5416, 0.7801], ["O", 0.242, 0.9704, 0.6326], ["B", 0.6888, 0.0251, 0.9587], ["O", 0.3503, 0.591, 0.0324], ["Al", 0.2291, 0.1075, 0.6698], ["Al", 0.8665, 0.6238, 0.657], ["O", 0.5934, 0.9857, 0.7313], ["Al", 0.8784, 0.0546, 0.5163], ["O", 0.4927, 0.2005, 0.2494], ["B", 0.5729, 0.2751, 0.0334], ["O", 0.5408, 0.5448, 0.0462], ["O", 0.9172, 0.1364, 0.0825], ["O", 0.6452, 0.0978, 0.8838], ["O", 0.1326, 0.8275, 0.5547], ["B", 0.8866, 0.8679, 0.6668], ["O", 0.7161, 0.5881, 0.6605], ["O", 0.5236, 0.6463, 0.6931], ["B", 0.6048, 0.8452, 0.4599], ["O", 0.996, 0.1064, 0.4324], ["O", 0.9378, 0.5623, 0.1063], ["O", 0.7188, 0.4788, 0.0899], ["O", 0.2338, 0.5231, 0.2766], ["B", 0.6958, 0.0035, 0.3581], ["O", 0.5938, 0.3412, 0.9391], ["O", 0.1263, 0.6093, 0.0698], ["O", 0.899, 0.7584, 0.6721], ["Al", 0.0183, 0.8356, 0.4748], ["O", 0.1478, 0.1342, 0.7895], ["O", 0.1074, 0.1846, 0.976], ["B", 0.3201, 0.5068, 0.3538], ["O", 0.1104, 0.3186, 0.4389], ["O", 0.4445, 0.3121, 0.812], ["O", 0.4247, 0.4989, 0.3056], ["O", 0.7742, 0.04, 0.4207], ["B", 0.6214, 0.0837, 0.7756], ["O", 0.589, 0.7403, 0.4289], ["B", 0.9461, 0.5197, 0.212], ["B", 0.2353, 0.4993, 0.5591], ["O", 0.4664, 0.2406, 0.0551], ["O", 0.671, 0.7697, 0.0191], ["O", 0.69, 0.5532, 0.9086], ["O", 0.6059, 0.5542, 0.2968]]}, "run_times": ["r²SCAN and HSE06 on the channel in our DFT code, 2 runs (3 to 12 atoms): 22 to 28 s each on 16 vCPUs (AMD EPYC, Intel Xeon).", "melt, quench and vibrations of the glass with PET-MAD, 6 runs (125 atoms): 2,327 to 3,425 s each on 4 vCPUs (AMD EPYC).", "r²SCAN relaxation of the glass in our DFT code, 6 runs (125 atoms): 206 to 721 s each on 16 vCPUs (AMD EPYC, Intel Xeon).", "levels of the glass in our DFT code, once with HSE06 and twice with dielectric-dependent PBE0, 6 runs (125 atoms): 221 to 334 s each on 16 vCPUs (AMD EPYC).", "melt and quench of the film with PET-MAD, 16 runs (152 atoms): 1,236 to 3,386 s each on 4 vCPUs (AMD EPYC, Intel Xeon).", "relaxation of the sheet on the film with PET-MAD and D3, 16 runs (188 atoms): 321 to 999 s each on 4 vCPUs (AMD EPYC, Intel Xeon).", "r²SCAN+rVV10 relaxation of the stack in our DFT code, 16 runs (188 atoms): 51 to 105 s each on 16 vCPUs (AMD EPYC)."]}